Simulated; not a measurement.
{"formula": "Rb4BiPa3O12", "space_group": "Im-3m", "property": "effective masses", "method": {"name": "r²SCAN without spin–orbit coupling or phonons, as the bare bands' conductivity masses, averaged over each edge's carriers at 300 K", "program": "The DFT code and BoltzTraP2 26.3.1", "known_error": "We have no test on f bands, whose masses depend strongly on the functional."}, "notes": ["The distance to the next band is the least at one k-point, among the states within 0.1 eV of the edge.", "The calculated cell is nearly 4 copies of a smaller one. That folds the bands, so the next band can be the same one, brought from another wavevector.", "In reality an actinide's 5f bands are much changed by spin–orbit coupling and by correlation, which are left out, so the figures for any edge that is made of them are only a rough guide.", "The remaining notes are on the crystal's structure and ground state.", "Few compounds of Pa have been made, so a missing competing phase is likelier than usual.", "Where empty 5f levels set the gap, that in r²SCAN can be far narrower than a hybrid functional's, and we haven't tested it against measurement.", "With spin–orbit coupling a gap in r²SCAN is usually too narrow, so it needn't be nearer the real one than the gap without."], "structure": {"cell": {"a": 8.681}, "sites": [["Rb", "8c", 0.25, 0.25, 0.25], ["Bi", "2a", 0, 0, 0], ["Pa", "6b", 0, 0.5, 0.5], ["O", "12d", 0.25, 0, 0.5], ["O", "12e", 0.2471, 0, 0]], "relaxed_in": "r²SCAN", "starting_structure": "a calculated one from the Alexandria database"}, "values": {"electron_mass_mₑ": 0.69, "electron_density_of_states_mass_mₑ": 0.65, "effective_density_of_conduction_states_at_300_K_per_cm3": 1.3e+19, "distance_to_the_next_conduction_band_eV": 1.83, "hole_mass_mₑ": 1.4, "hole_density_of_states_mass_mₑ": 14, "effective_density_of_valence_states_at_300_K_per_cm3": 1.4e+21, "distance_to_the_next_valence_band_eV": 0.0}, "ground_state": {"method": "r²SCAN", "program": "dft", "energy_above_hull_meV_per_atom": 5, "magnetic_order": "none"}, "notes_on_the_results": {"notes": ["Three bands meet at the valence top, to within 5 meV."]}, "run_times": {"this_property": ["r²SCAN single point with band energies, 2 runs (20 atoms, 3×3×3 k-mesh): 14 s (bands at 1 k-point) and 15 s (bands at 16 k-points) on 4 vCPUs (Intel Xeon).", "r²SCAN single point with band energies, 5 runs (20 atoms, 3×3×3 k-mesh): from 8 s (bands at 84 k-points) to 22 s (bands at 320 k-points) on 16 vCPUs (AMD EPYC), summing to 75 s.", "BoltzTraP2, band interpolation and Boltzmann transport (20 atoms, 9 bands, 571 irreducible k-points): 14 s on 4 vCPUs (AMD EPYC).", "Together these used 23 vCPU-minutes."]}}